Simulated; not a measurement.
{"formula": "Ba2AuSi", "space_group": "Cmcm", "property": "Bader charges", "method": {"name": "r²SCAN, with Bader's analysis of the density", "program": "our DFT code", "known_error": "In our tests on over 100 crystals, our DFT code's and VASP's mean charges of an element differed by 0.01 e in the median, and by about 0.3 e at most, in perchlorates, where our DFT code's match a calculation with all the electrons."}, "notes": ["A Bader charge is not an oxidation state: in a salt it's usually smaller, and in an alloy it also counts how the atoms share the space.", "Our own script averages the atoms' charges, and gives any maximum of the density on a bond between two like atoms of a non-metal or metalloid to those atoms.", "Electrons between the atoms, as in an electride, count as an atom's unless the density has a maximum there.", "The values leave out spin–orbit coupling."], "structure": {"cell": {"a": 4.967, "b": 26.232, "c": 4.296}, "sites": [["Ba", "4c", 0, 0.0646, 0.25], ["Ba", "4c", 0, 0.3145, 0.25], ["Au", "4c", 0, 0.1903, 0.25], ["Si", "4c", 0, 0.4739, 0.25]], "relaxed_in": "r²SCAN", "starting_structure": "a calculated one from the Alexandria database"}, "values": {"mean_charges_e": {"Ba": 1.2, "Au": -1.3, "Si": -1.1}, "mean_basin_volumes_Å3": {"Ba": 30.9, "Au": 42.5, "Si": 35.5}}, "ground_state": {"method": "r²SCAN", "program": "our DFT code", "energy_above_hull_meV_per_atom": 64, "magnetic_order": "none"}, "run_times": {"this_property": ["Our DFT code, r²SCAN single point with Bader charges (8 atoms, 320 k-points): 24 s on 4 vCPUs (AMD EPYC)."]}}